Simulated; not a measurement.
{"series": "added X (1.3 per nm², or 1/12 for each (1×1) cell of the unreconstructed face), on bare Pd(111)", "what_changes": "the halogen X", "about": "These values are gathered from the members' own records, and the series may have further members that aren't given here. A pair of members is compared in the methods that have both. The methods disagree on it if two put it in opposite orders, each by more than any stated margin, and it's otherwise too close to tell if one is within that margin. Signs are counted likewise. A percentage is null where the mean size is within the margin. Agreement between methods doesn't show that they're right.", "quantities": [{"quantity": "the mean energy of 1/2 X₂(g) → X(surface), in eV", "methods_and_checks": ["r²SCAN+rVV10, on the lowest structures that a search on learned potentials and DFT's relaxations found. A mean or a change counts from the starting surface. RPBE and rev-vdW-DF2 are single points on the r²SCAN+rVV10 structures and lattice, and of those only rev-vdW-DF2 has dispersion. The cell keeps the untreated lattice, so a modified layer can be strained. Energies have no zero-point, thermal or spin–orbit terms, and none is a barrier. Against measurements, r²SCAN+rVV10 overbound atoms on metals by a mean 12% of their bonds (28% for halogens), where RPBE erred by 5%, and its shifts of levels were off by 38%. Both missed our marks."], "members": [{"member": "F", "note": "The added atoms lie on the surface, and break none of its back bonds. Its own record lists a doubt.", "r²SCAN+rVV10": -2.51, "RPBE": -1.76, "rev-vdW-DF2": -2.16}, {"member": "Cl", "note": "The added atoms lie on the surface, and break none of its back bonds. Its own record lists a doubt.", "r²SCAN+rVV10": -2.13, "RPBE": -1.31, "rev-vdW-DF2": -1.85}, {"member": "Br", "note": "The added atoms lie on the surface, and break none of its back bonds. Its own record lists a doubt.", "r²SCAN+rVV10": -2.15, "RPBE": -1.3, "rev-vdW-DF2": -1.88}, {"member": "I", "note": "The added atoms lie on the surface, and break none of its back bonds. Its own record lists a doubt.", "r²SCAN+rVV10": -2.3, "RPBE": -1.36, "rev-vdW-DF2": -2.05}], "agreement": {"margin": 0.03, "all methods": {"on_each_member's_sign": {"agree": 4, "disagree": 0}, "on_each_pair's_order": {"agree": 5, "disagree": 0, "too_close_to_tell": 1}}, "RPBE against r²SCAN+rVV10": {"on_each_member's_sign": {"agree": 4, "disagree": 0}, "on_each_pair's_order": {"agree": 5, "disagree": 0, "too_close_to_tell": 1}, "mean_difference": 0.84, "mean_absolute_difference_as_percent_of_the_mean_size": 37.0, "mean_absolute_difference_in_changes_between_members_as_percent_of_their_mean_size": 46.5}, "rev-vdW-DF2 against r²SCAN+rVV10": {"on_each_member's_sign": {"agree": 4, "disagree": 0}, "on_each_pair's_order": {"agree": 5, "disagree": 0, "too_close_to_tell": 1}, "mean_difference": 0.287, "mean_absolute_difference_as_percent_of_the_mean_size": 12.7, "mean_absolute_difference_in_changes_between_members_as_percent_of_their_mean_size": 24.0}}}, {"quantity": "the change of the work function, in eV", "methods_and_checks": ["r²SCAN+rVV10, on the lowest structures that a search on learned potentials and DFT's relaxations found. A mean or a change counts from the starting surface. RPBE and rev-vdW-DF2 are single points on the r²SCAN+rVV10 structures and lattice, and of those only rev-vdW-DF2 has dispersion. The cell keeps the untreated lattice, so a modified layer can be strained. Energies have no zero-point, thermal or spin–orbit terms, and none is a barrier. Against measurements, r²SCAN+rVV10 overbound atoms on metals by a mean 12% of their bonds (28% for halogens), where RPBE erred by 5%, and its shifts of levels were off by 38%. Both missed our marks."], "members": [{"member": "F", "note": "Its own record lists a doubt.", "r²SCAN+rVV10": 0.32, "RPBE": 0.3, "rev-vdW-DF2": 0.29}, {"member": "Cl", "note": "Its own record lists a doubt.", "r²SCAN+rVV10": 0.12, "RPBE": 0.1, "rev-vdW-DF2": 0.05}, {"member": "Br", "note": "Its own record lists a doubt.", "r²SCAN+rVV10": 0.0, "RPBE": -0.03, "rev-vdW-DF2": -0.09}, {"member": "I", "note": "Its own record lists a doubt.", "r²SCAN+rVV10": -0.21, "RPBE": -0.23, "rev-vdW-DF2": -0.33}], "agreement": {"margin": 0.03, "all methods": {"on_each_member's_sign": {"agree": 3, "disagree": 0, "too_close_to_tell": 1}, "on_each_pair's_order": {"agree": 6, "disagree": 0}}, "RPBE against r²SCAN+rVV10": {"on_each_member's_sign": {"agree": 3, "disagree": 0, "too_close_to_tell": 1}, "on_each_pair's_order": {"agree": 6, "disagree": 0}, "mean_difference": -0.0225, "mean_absolute_difference_as_percent_of_the_mean_size": 13.8, "mean_absolute_difference_in_changes_between_members_as_percent_of_their_mean_size": 1.8}, "rev-vdW-DF2 against r²SCAN+rVV10": {"on_each_member's_sign": {"agree": 3, "disagree": 0, "too_close_to_tell": 1}, "on_each_pair's_order": {"agree": 6, "disagree": 0}, "mean_difference": -0.0775, "mean_absolute_difference_as_percent_of_the_mean_size": 47.7, "mean_absolute_difference_in_changes_between_members_as_percent_of_their_mean_size": 17.0}}}, {"quantity": "the energy to take off Pd(g), in eV", "methods_and_checks": ["r²SCAN+rVV10. Each value is one local removal from the lowest structure that a search found, with ligands from within 5 Å. What stays behind was only relaxed, so a value is an upper bound, and can jump by several eV between members with the atom that was within reach and how well its hole heals. All the methods share those structures, so their agreement doesn't make such a jump a trend in etching. None has been checked against a measurement. RPBE and rev-vdW-DF2 are single points on the r²SCAN+rVV10 structures and lattice, and of those only rev-vdW-DF2 has dispersion. The cell keeps the untreated lattice, so a modified layer can be strained. Energies have no zero-point, thermal or spin–orbit terms, and none is a barrier."], "members": [{"member": "F", "note": "Bonds cut: 9 Pd–Pd and 1 Pd–F. Its own record lists a doubt.", "r²SCAN+rVV10": 5.27, "RPBE": 3.49, "rev-vdW-DF2": 4.68}, {"member": "Cl", "note": "Bonds cut: 9 Pd–Pd and 1 Pd–Cl. Its own record lists a doubt.", "r²SCAN+rVV10": 5.37, "RPBE": 3.69, "rev-vdW-DF2": 4.86}, {"member": "Br", "note": "Bonds cut: 9 Pd–Pd and 1 Pd–Br. Its own record lists a doubt.", "r²SCAN+rVV10": 5.36, "RPBE": 3.81, "rev-vdW-DF2": 4.89}, {"member": "I", "note": "Bonds cut: 9 Pd–Pd and 1 Pd–I. Its own record lists a doubt.", "r²SCAN+rVV10": 5.12, "RPBE": 3.61, "rev-vdW-DF2": 4.64}], "agreement": {"margin": 0.03, "all methods": {"on_each_member's_sign": {"agree": 4, "disagree": 0}, "on_each_pair's_order": {"agree": 4, "disagree": 1, "too_close_to_tell": 1}}, "RPBE against r²SCAN+rVV10": {"on_each_member's_sign": {"agree": 4, "disagree": 0}, "on_each_pair's_order": {"agree": 4, "disagree": 1, "too_close_to_tell": 1}, "mean_difference": -1.63, "mean_absolute_difference_as_percent_of_the_mean_size": 30.9, "mean_absolute_difference_in_changes_between_members_as_percent_of_their_mean_size": 111.9}, "rev-vdW-DF2 against r²SCAN+rVV10": {"on_each_member's_sign": {"agree": 4, "disagree": 0}, "on_each_pair's_order": {"agree": 5, "disagree": 0, "too_close_to_tell": 1}, "mean_difference": -0.513, "mean_absolute_difference_as_percent_of_the_mean_size": 9.7, "mean_absolute_difference_in_changes_between_members_as_percent_of_their_mean_size": 46.4}}}]}